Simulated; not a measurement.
{"formula": "Mg2Zr2CuAgAu2", "space_group": "P-4m2", "property": "plasma frequency and Fermi velocity", "method": {"name": "r²SCAN", "program": "The DFT code and BoltzTraP2 26.3.1", "known_error": "In our tests on 28 metals, its plasma frequencies missed the measured ones by 13% in the median and were mostly too high, most of all in the magnets Fe and FeSn, at 1.7 and 2.6 times the measured."}, "notes": ["BoltzTraP2 interpolated the bands from 144 irreducible k-points. The sums over the Fermi surface are at 300 K, without spin–orbit coupling. The plasma frequency is Drude's, unscreened. All electrons are taken to have one mean free path λ, which isn't calculated. Correlations that make electrons heavier are left out."], "structure": {"cell": {"a": 4.669, "c": 6.641}, "sites": [["Mg", "2g", 0, 0.5, 0.2478], ["Zr", "2g", 0, 0.5, 0.7615], ["Cu", "1a", 0, 0, 0], ["Ag", "1c", 0.5, 0.5, 0.5], ["Au", "1b", 0.5, 0.5, 0], ["Au", "1d", 0, 0, 0.5]], "relaxed_in": "r²SCAN", "starting_structure": "a calculated one from the Open Quantum Materials Database"}, "values": {"plasma_frequency_eV": 3.99, "rms_fermi_velocity_1e5_m_per_s": 5.16, "resistivity_times_mean_free_path_1e-16_ohm_m2": 16.8, "lowest_plasma_frequency_eV": 3.87, "highest_plasma_frequency_eV": 4.04, "resistivity_times_mean_free_path_along_best_axis_1e-16_ohm_m2": 16.5, "resistivity_times_mean_free_path_along_worst_axis_1e-16_ohm_m2": 17.5}, "ground_state": {"method": "r²SCAN", "program": "dft", "energy_above_hull_meV_per_atom": 6, "magnetic_order": "none"}, "notes_on_the_results": {"notes": ["The plasma frequency is 4.04 eV in the ab plane and 3.87 along c, with a root mean square of 3.99. On their own k-mesh, these sums have 0.41 states per eV and atom at the Fermi level.", "The resistivity times λ is 16.5 × 10⁻¹⁶ Ω m² in the ab plane and 17.5 along c, with a harmonic mean of 16.8."]}, "run_times": {"this_property": ["r²SCAN single point with band energies, 2 runs (8 atoms, 294 k-points): 19 s (bands at 60 k-points) and 28 s (bands at 144 k-points) on 4 vCPUs (AMD EPYC).", "r²SCAN single point with band energies (8 atoms, 294 k-points, bands at 320 k-points): 19 s on 16 vCPUs (AMD EPYC).", "BoltzTraP2, band interpolation and Boltzmann transport, 2 runs (8 atoms, 6 bands): 7 s (60 irreducible k-points) and 7 s (144 irreducible k-points) on 4 vCPUs (AMD EPYC).", "Together these used 9.1 vCPU-minutes."]}}